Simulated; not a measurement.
{"formula": "Rb2Ag2BaCl6", "space_group": "C2/m", "property": "orbital make-up of the electronic states", "method": {"name": "r²SCAN+rVV10, with Löwdin's projections of the states", "program": "our DFT code", "known_error": "In our tests on 61 crystals, our DFT code and VASP agreed within 0.05 eV on a centre and 1 point on a share nine times in ten, but another choice of orbitals often changes a share by 10 to 60% of itself, and typically moves a centre by 0.1 eV, or by 0.3 for an early metal's d and 0.7 for a metal's p."}, "notes": ["Our DFT code projects the states on free atoms' orbitals, made orthogonal by Löwdin's method, and our own script averages over energy, so counts and shares are approximate.", "A shell's centre is the mean energy of the middle 80% of its filled states, over all its element's atoms, and its marks are the means around their 10% and 90% points. Its count includes its share of the bonds, so a formally empty shell has one too.", "Energies are from the valence-band top, and states are counted down to −12 eV, or −17 for Rb 4p, Ba 5p and Cl 3p. A shell may have gaps between its marks, so its centre is a mean and needn't be a level. Weight in a distant band can pull a mark far out, and the centre too.", "The shares of the highest filled and the lowest empty state are means over any states that are degenerate with them. Those within 0.3 eV can differ, since a flatter band nearby can outweigh that state.", "The empty d shell of Ba is projected on for the shares, and not for the counts.", "The d shell of Ba is wide enough to take in part of the neighbours' states, so its weight in the filled states can be too high.", "These states are calculated without spin–orbit coupling, which would split Ba 5p and Rb 4p.", "The remaining notes are on the crystal's structure and ground state.", "r²SCAN+rVV10 puts Cu's and Ag's filled d levels too high, so such a compound's gap is typically 1 to 2 eV too narrow, and can close."], "caution": "Some of these results are doubtful; see the notes after them.", "values": {"filled_shells": {"Rb 4p": {"electrons_per_atom": 6.0, "centre_eV": -9.46, "lower_mark_eV": -9.5, "upper_mark_eV": -9.4}, "Ag 4d": {"electrons_per_atom": 9.9, "centre_eV": -1.89, "lower_mark_eV": -3.3, "upper_mark_eV": -0.5}, "Ba 5p": {"electrons_per_atom": 6.0, "centre_eV": -11.29, "lower_mark_eV": -11.9, "upper_mark_eV": -11.0}, "Cl 3p": {"electrons_per_atom": 5.7, "centre_eV": -1.98, "lower_mark_eV": -3.3, "upper_mark_eV": -0.7}}, "shares_within_0.3_eV_of_the_valence_band_top_percent": {"Cl 3p": 53, "Ag 4d": 44, "Ba 5d": 1, "the rest": 2}, "shares_within_0.3_eV_of_the_conduction_band_bottom_percent": {"Cl 3p": 9, "Ag 4d": 2, "Ba 5d": 1, "the rest": 88}, "shares_of_the_highest_filled_state_percent": {"Cl 3p": 57, "Ag 4d": 41, "the rest": 2}, "shares_of_the_lowest_empty_state_percent": {"Cl 3p": 7, "Ag 4d": 2, "Ba 5d": 1, "the rest": 90}}, "structure": {"cell": {"a": 14.013, "b": 7.548, "c": 7.481, "beta": 116.45}, "sites": [["Rb", "4i", 0.2387, 0, 0.6823], ["Ag", "4i", 0.4308, 0, 0.2953], ["Ba", "2a", 0, 0, 0], ["Cl", "4i", 0.2364, 0, 0.115], ["Cl", "8j", 0.0704, 0.2616, 0.3406]], "relaxed_in": "r²SCAN+rVV10", "starting_structure": "a calculated one from the Alexandria database"}, "ground_state": {"method": "r²SCAN+rVV10", "program": "our DFT code", "energy_above_hull_meV_per_atom": 98, "magnetic_order": "none"}, "notes_on_the_results": {"notes": ["The highest energy at which Rb 4p holds most of the states is −9.42 eV, and the next band begins 5.50 eV above that. The highest energy at which Ba 5p holds most of the states is −11.17 eV, and the next band begins 1.65 eV above that.", "The rest of the states lies in shells that aren't named, such as most elements' outer s, or in no orbital, as between the atoms. At the conduction-band bottom it is so large that the named shells are a poor description. Most metals' empty p shells aren't projected on, so their neighbours' counts and shares take in part of that weight."]}, "run_times": {"this_property": ["Our DFT code, r²SCAN+rVV10 single point with density of states, 2 runs (11 atoms, 4×4×4 k-mesh, 9×9×9 k-mesh for the density of states): 51 to 67 s each on 16 vCPUs (Intel Xeon).", "Of these, the runs added for the analysis of the shells (methods run: r²SCAN+rVV10) used 18 vCPU-minutes.", "Of these, the runs added for the analysis of the band edges (methods run: r²SCAN+rVV10) used 14 vCPU-minutes.", "A calculation may also rest on runs that weren't added for it."]}}